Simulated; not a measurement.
{"formula": "Cs7Fe2O8", "space_group": "P2_1/c", "property": "magnetic ground state among collinear orders", "method": {"name": "r²SCAN+U (U = 2.5 eV on Fe)", "program": "dft", "known_error": "On oxides and halides with a U in our tests, it told rightly whether a magnet has a net moment or is an antiferromagnet in 158 of 184, missed measured ordered moments by 0.3 μB on average, and gave an order to 10 of 11 that really have none. Its competing phases and elements may have used any of our builds. Put on one zero, their energies agreed within 0.13 meV per atom in nine of ten, but about one magnetic run in fifty ended in another state."}, "notes": ["The moments are spins alone, and a site's is that within a sphere whose radius is about 0.4 of its atom's shortest bond.", "A label such as Fe1 counts that element's sites, in the structure's order.", "In our tests on oxides, the gap in r²SCAN with a U missed measured ones by 0.5 eV on average, and was about as often too wide as too narrow."], "caution": "Some of these results are doubtful; see the notes after them.", "values": {"magnetic_order": "ferromagnetic", "kind_of_order_is_decided_in_this_method": false, "net_moment_μB_per_formula_unit": 7.0, "magnetisation_T": 0.2, "site_moments_μB": {"Fe1": 2.37, "Fe2": 3.07, "O1": 0.09, "O2": 0.05, "O3": 0.06, "O4": 0.09, "O5": 0.1, "O6": 0.06, "O7": 0.07, "O8": 0.1}, "list_of_orders": [{"order": "parallel spins", "energy_meV_per_magnetic_atom": 0}, {"order": "spins opposed in all of the Fe2–Fe2 pairs at 5.94 Å, none of the Fe1–Fe2 pairs at 6.14 Å and all at 6.32 Å", "energy_meV_per_magnetic_atom": 0.4}, {"order": "spins opposed in half of the Fe2–Fe2 pairs at 5.94 Å, 1/4 of the Fe1–Fe2 pairs at 6.14 Å and 1/4 at 6.32 Å", "energy_meV_per_magnetic_atom": 0.7}]}, "structure": {"cell": {"a": 6.632, "b": 11.084, "c": 21.747, "beta": 92.32}, "sites": [["Cs", "4e", 0.1024, 0.0561, 0.1251], ["Cs", "4e", 0.114, 0.6675, 0.8039], ["Cs", "4e", 0.1992, 0.0594, 0.451], ["Cs", "4e", 0.2798, 0.7167, 0.1334], ["Cs", "4e", 0.307, 0.1074, 0.9665], ["Cs", "4e", 0.3735, 0.5039, 0.2872], ["Cs", "4e", 0.394, 0.1459, 0.61], ["Fe", "4e", 0.2236, 0.1662, 0.2914], ["Fe", "4e", 0.2194, 0.726, 0.4722], ["O", "4e", 0.0044, 0.696, 0.9365], ["O", "4e", -0.0078, 0.5885, 0.2314], ["O", "4e", 0.1789, 0.2158, 0.8403], ["O", "4e", 0.2111, 0.6153, 0.5323], ["O", "4e", 0.3124, 0.641, 0.4076], ["O", "4e", 0.3355, 0.2414, 0.2324], ["O", "4e", 0.3675, 0.049, 0.3216], ["O", "4e", 0.3658, 0.6547, 0.0093]], "relaxed_in": "r²SCAN+U (U = 2.5 eV on Fe)", "starting_structure": "a calculated one from the Materials Cloud three-dimensional crystals database, as copied in the data set Massive Atomic Diversity"}, "ground_state": {"method": "r²SCAN+U", "program": "dft", "energy_above_hull_meV_per_atom": 0}, "notes_on_the_results": {"notes": ["By their coarse meshes of k-points, the list's energies can be several meV off.", "The lowest orders that were compared lie within 1 meV per magnetic atom of each other, so in this method the crystal would order only below about 10 K, if at all, unless other pairs of spins couple more strongly.", "The magnetic order is undecided, since the lowest states are too close to rank with confidence. One of them has opposed spins and no net moment, and the values are for another.", "This is the lowest state found from 49 collinear starts. The list's distances and energies, per Fe, are from rougher runs with fewer k-points, on the structure relaxed from parallel spins. With the full k-points, and relaxed only where that promised a gain, the best other state lies 0.4 meV per Fe higher. In the rougher runs, an opposed order at +1.5 meV per Fe has a gap in r²SCAN+U that is 0.08 eV wider than parallel spins'. The list leaves out further states, from +0.8 up.", "The electrons with a U may settle in several states, and this is the lowest that a search found in this cell."]}}